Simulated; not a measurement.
{"series": "Core levels after adsorption of W(CO)6 on the close-packed faces of bare metals", "what_changes": "the metal", "about": "These values are gathered from the members' own records, and the series may have further members that aren't given here. A pair of members is compared in the methods that have both. The methods disagree on it if two put it in opposite orders, each by more than any stated margin, and it's otherwise too close to tell if one is within that margin. Signs are counted likewise. A percentage is null where the mean size is within the margin. Agreement between methods doesn't show that they're right.", "quantities": [{"quantity": "W 4f7/2 binding energy from the Fermi level, in eV", "methods_and_checks": ["Plane-wave PAW DFT in VASP 6.6.1, as the difference of total energies with and without a core hole, corrected on a surface for the hole's periodic images. Each functional takes the same structure, which r²SCAN+rVV10 in our DFT code relaxed, mostly from a learned potential's proposal. Each element's binding energies are tied to one measured line, so the functionals' agreement on their size shows little, and it's their changes between members that test them. The runs have a frozen core, and on our test molecules r²SCAN's 2p shifts of Al, Si, P and S were on average 6 to 7% larger than all-electron PySCF's, by up to 0.6 eV, and some metals' were off by as large a share or more. A small shift whose initial- and final-state parts nearly cancel can be off by a larger one. A member with unlike atoms of an element gives the sort that its note names. Unless the quantity names an element, that atom can be of another element from one member to the next, as the one that binds comes first. Outside metals each face has its own zero, its vacuum level, so a change of binding energy between faces includes that of their potentials, and spectra wouldn't show it as it stands. Members can differ in their site and coverage, and their own records have the known errors."], "members": [{"member": "bare Co(0001)", "note": "4f7/2 of W in W(CO)6, bonded to 6 C, and to 2 Co of the surface; its sort is unchecked against measurements", "r²SCAN": 31.11, "RPBE": 31.16, "PBEsol": 31.13}, {"member": "bare Cu(111)", "note": "4f7/2 of W in W(CO)6, bonded to 6 C; its sort is unchecked against measurements", "r²SCAN": 31.94, "RPBE": 31.92, "PBEsol": 31.87}, {"member": "bare Mo(110)", "note": "4f7/2 of W in W(CO)6, bonded to 6 C, and to Mo of the surface; its own record has a doubt; its sort is unchecked against measurements", "r²SCAN": 31.45, "RPBE": 31.47, "PBEsol": 31.44}, {"member": "bare Ru(0001)", "note": "4f7/2 of W in W(CO)6, bonded to 6 C, and to 2 Ru of the surface; its sort is unchecked against measurements", "r²SCAN": 31.33, "RPBE": 31.35, "PBEsol": 31.31}, {"member": "bare W(110)", "note": "4f7/2 of W in W(CO)6, bonded to 6 C, and to W of the surface; its own record has a doubt; its sort is unchecked against measurements", "r²SCAN": 31.45, "RPBE": 31.47, "PBEsol": 31.45}, {"member": "bare Ir(111)", "note": "4f7/2 of W in W(CO)6, bonded to 6 C; its sort is unchecked against measurements", "r²SCAN": 31.36, "RPBE": 31.37}], "agreement": {"margin": 0.1, "all methods": {"on_each_member's_sign": {"agree": 6, "disagree": 0}, "on_each_pair's_order": {"agree": 11, "disagree": 0, "too_close_to_tell": 4}}, "RPBE against r²SCAN": {"on_each_member's_sign": {"agree": 6, "disagree": 0}, "on_each_pair's_order": {"agree": 11, "disagree": 0, "too_close_to_tell": 4}, "mean_difference": 0.0167, "mean_absolute_difference_as_percent_of_the_mean_size": 0.1, "mean_absolute_difference_in_changes_between_members_as_percent_of_their_mean_size": 8.3}, "PBEsol against r²SCAN": {"on_each_member's_sign": {"agree": 5, "disagree": 0}, "on_each_pair's_order": {"agree": 9, "disagree": 0, "too_close_to_tell": 1}, "mean_difference": -0.016, "mean_absolute_difference_as_percent_of_the_mean_size": 0.1, "mean_absolute_difference_in_changes_between_members_as_percent_of_their_mean_size": 11.2}}}, {"quantity": "O 1s binding energy from the Fermi level, in eV", "methods_and_checks": ["Plane-wave PAW DFT in VASP 6.6.1, as the difference of total energies with and without a core hole, corrected on a surface for the hole's periodic images. Each functional takes the same structure, which r²SCAN+rVV10 in our DFT code relaxed, mostly from a learned potential's proposal. Each element's binding energies are tied to one measured line, so the functionals' agreement on their size shows little, and it's their changes between members that test them. The runs have a frozen core, and on our test molecules r²SCAN's 2p shifts of Al, Si, P and S were on average 6 to 7% larger than all-electron PySCF's, by up to 0.6 eV, and some metals' were off by as large a share or more. A small shift whose initial- and final-state parts nearly cancel can be off by a larger one. A member with unlike atoms of an element gives the sort that its note names. Unless the quantity names an element, that atom can be of another element from one member to the next, as the one that binds comes first. Outside metals each face has its own zero, its vacuum level, so a change of binding energy between faces includes that of their potentials, and spectra wouldn't show it as it stands. Members can differ in their site and coverage, and their own records have the known errors."], "members": [{"member": "bare Co(0001)", "note": "1s of O in W(CO)6, bonded to C, and to Co of the surface; its sort is unchecked against measurements", "r²SCAN": 531.28, "RPBE": 531.27, "PBEsol": 531.39}, {"member": "bare Cu(111)", "note": "1s of O in W(CO)6, bonded to C, and to Cu of the surface; its sort is unchecked against measurements", "r²SCAN": 531.75, "RPBE": 531.7, "PBEsol": 531.82}, {"member": "bare Mo(110)", "note": "1s of O in W(CO)6, bonded to C, and to 2 Mo of the surface; its own record has a doubt; its sort is unchecked against measurements", "r²SCAN": 531.13, "RPBE": 531.18, "PBEsol": 531.36}, {"member": "bare Ru(0001)", "note": "1s of O in W(CO)6, bonded to C, and to Ru of the surface; its sort is unchecked against measurements", "r²SCAN": 530.81, "RPBE": 530.82, "PBEsol": 530.96}, {"member": "bare W(110)", "note": "1s of O in W(CO)6, bonded to C, and to 2 W of the surface; its own record has a doubt; its sort is unchecked against measurements", "r²SCAN": 531.23, "RPBE": 531.29, "PBEsol": 531.47}, {"member": "bare Ir(111)", "note": "1s of O in W(CO)6, bonded to C, and to Ir of the surface; its sort is unchecked against measurements", "r²SCAN": 531.25, "RPBE": 531.24}], "agreement": {"margin": 0.1, "all methods": {"on_each_member's_sign": {"agree": 6, "disagree": 0}, "on_each_pair's_order": {"agree": 9, "disagree": 0, "too_close_to_tell": 6}}, "RPBE against r²SCAN": {"on_each_member's_sign": {"agree": 6, "disagree": 0}, "on_each_pair's_order": {"agree": 9, "disagree": 0, "too_close_to_tell": 6}, "mean_difference": 0.00833, "mean_absolute_difference_as_percent_of_the_mean_size": 0.0, "mean_absolute_difference_in_changes_between_members_as_percent_of_their_mean_size": 14.5}, "PBEsol against r²SCAN": {"on_each_member's_sign": {"agree": 5, "disagree": 0}, "on_each_pair's_order": {"agree": 7, "disagree": 0, "too_close_to_tell": 3}, "mean_difference": 0.16, "mean_absolute_difference_as_percent_of_the_mean_size": 0.0, "mean_absolute_difference_in_changes_between_members_as_percent_of_their_mean_size": 22.7}}}, {"quantity": "C 1s binding energy from the Fermi level, in eV", "methods_and_checks": ["Plane-wave PAW DFT in VASP 6.6.1, as the difference of total energies with and without a core hole, corrected on a surface for the hole's periodic images. Each functional takes the same structure, which r²SCAN+rVV10 in our DFT code relaxed, mostly from a learned potential's proposal. Each element's binding energies are tied to one measured line, so the functionals' agreement on their size shows little, and it's their changes between members that test them. The runs have a frozen core, and on our test molecules r²SCAN's 2p shifts of Al, Si, P and S were on average 6 to 7% larger than all-electron PySCF's, by up to 0.6 eV, and some metals' were off by as large a share or more. A small shift whose initial- and final-state parts nearly cancel can be off by a larger one. A member with unlike atoms of an element gives the sort that its note names. Unless the quantity names an element, that atom can be of another element from one member to the next, as the one that binds comes first. Outside metals each face has its own zero, its vacuum level, so a change of binding energy between faces includes that of their potentials, and spectra wouldn't show it as it stands. Members can differ in their site and coverage, and their own records have the known errors."], "members": [{"member": "bare Co(0001)", "note": "1s of C in W(CO)6, bonded to O and W, and to 2 Co of the surface; its sort is unchecked against measurements", "r²SCAN": 285.59, "RPBE": 285.54, "PBEsol": 285.74}, {"member": "bare Cu(111)", "note": "1s of C in W(CO)6, bonded to O and W, and to Cu of the surface; its sort is unchecked against measurements", "r²SCAN": 285.91, "RPBE": 285.8, "PBEsol": 286.04}, {"member": "bare Mo(110)", "note": "1s of C in W(CO)6, bonded to O and W, and to 3 Mo of the surface; the mean of 2 at 284.26 and 1 at 284.90 in r²SCAN; its own record has a doubt; its sort is unchecked against measurements", "r²SCAN": 284.47, "RPBE": 284.53, "PBEsol": 284.75}, {"member": "bare Ru(0001)", "note": "1s of C in W(CO)6, bonded to O and W, and to 3 Ru of the surface; its sort is unchecked against measurements", "r²SCAN": 285.05, "RPBE": 285.07, "PBEsol": 285.28}, {"member": "bare W(110)", "note": "1s of C in W(CO)6, bonded to O and W, and to 3 W of the surface; the mean of 2 at 284.30 and 1 at 284.97 in r²SCAN; its own record has a doubt; its sort is unchecked against measurements", "r²SCAN": 284.53, "RPBE": 284.57, "PBEsol": 284.8}, {"member": "bare Ir(111)", "note": "1s of C in W(CO)6, bonded to O and W, and to Ir of the surface; its sort is unchecked against measurements", "r²SCAN": 285.43, "RPBE": 285.36}], "agreement": {"margin": 0.1, "all methods": {"on_each_member's_sign": {"agree": 6, "disagree": 0}, "on_each_pair's_order": {"agree": 14, "disagree": 0, "too_close_to_tell": 1}}, "RPBE against r²SCAN": {"on_each_member's_sign": {"agree": 6, "disagree": 0}, "on_each_pair's_order": {"agree": 14, "disagree": 0, "too_close_to_tell": 1}, "mean_difference": -0.0183, "mean_absolute_difference_as_percent_of_the_mean_size": 0.0, "mean_absolute_difference_in_changes_between_members_as_percent_of_their_mean_size": 11.6}, "PBEsol against r²SCAN": {"on_each_member's_sign": {"agree": 5, "disagree": 0}, "on_each_pair's_order": {"agree": 9, "disagree": 0, "too_close_to_tell": 1}, "mean_difference": 0.212, "mean_absolute_difference_as_percent_of_the_mean_size": 0.1, "mean_absolute_difference_in_changes_between_members_as_percent_of_their_mean_size": 10.7}}}, {"quantity": "shift from the substrate's own line, of a surface atom that the species has changed, in eV", "methods_and_checks": ["Plane-wave PAW DFT in VASP 6.6.1, as the difference of total energies with and without a core hole, corrected on a surface for the hole's periodic images. Each functional takes the same structure, which r²SCAN+rVV10 in our DFT code relaxed, mostly from a learned potential's proposal. Each element's binding energies are tied to one measured line, so the functionals' agreement on their size shows little, and it's their changes between members that test them. The runs have a frozen core, and on our test molecules r²SCAN's 2p shifts of Al, Si, P and S were on average 6 to 7% larger than all-electron PySCF's, by up to 0.6 eV, and some metals' were off by as large a share or more. A small shift whose initial- and final-state parts nearly cancel can be off by a larger one. A member with unlike atoms of an element gives the sort that its note names. Unless the quantity names an element, that atom can be of another element from one member to the next, as the one that binds comes first. Outside metals each face has its own zero, its vacuum level, so a change of binding energy between faces includes that of their potentials, and spectra wouldn't show it as it stands. Members can differ in their site and coverage, and their own records have the known errors."], "members": [{"member": "bare Co(0001)", "note": "2p3/2 of surface Co bonded to 9 Co, and to C and W of the species; its own record has a doubt; its sort is unchecked against measurements", "r²SCAN": 0.08, "RPBE": 0.11, "PBEsol": 0.1}, {"member": "bare Cu(111)", "note": "2p3/2 of surface Cu bonded to 9 Cu, and to C of the species; its sort is unchecked against measurements", "r²SCAN": 0.59, "RPBE": 0.56, "PBEsol": 0.57}, {"member": "bare Mo(110)", "note": "3d5/2 of surface Mo bonded to 10 Mo, and to 2 C of the species; its own record has a doubt; its sort is unchecked against measurements", "r²SCAN": -0.31, "RPBE": -0.31, "PBEsol": -0.32}, {"member": "bare Ru(0001)", "note": "3d5/2 of surface Ru bonded to 9 Ru, and to C and W of the species; its sort is unchecked against measurements", "r²SCAN": -0.32, "RPBE": -0.3, "PBEsol": -0.31}, {"member": "bare W(110)", "note": "4f7/2 of surface W bonded to 10 W, and to 2 C of the species; its own record has a doubt; its sort is unchecked against measurements", "r²SCAN": -0.33, "RPBE": -0.31, "PBEsol": -0.31}, {"member": "bare Ir(111)", "note": "4f7/2 of surface Ir bonded to 9 Ir, and to C of the species; its sort is unchecked against measurements", "r²SCAN": -0.15, "RPBE": -0.16}], "agreement": {"margin": 0.1, "all methods": {"on_each_member's_sign": {"agree": 5, "disagree": 0, "too_close_to_tell": 1}, "on_each_pair's_order": {"agree": 12, "disagree": 0, "too_close_to_tell": 3}}, "RPBE against r²SCAN": {"on_each_member's_sign": {"agree": 5, "disagree": 0, "too_close_to_tell": 1}, "on_each_pair's_order": {"agree": 12, "disagree": 0, "too_close_to_tell": 3}, "mean_difference": 0.005, "mean_absolute_difference_as_percent_of_the_mean_size": 6.2, "mean_absolute_difference_in_changes_between_members_as_percent_of_their_mean_size": 6.9}, "PBEsol against r²SCAN": {"on_each_member's_sign": {"agree": 4, "disagree": 0, "too_close_to_tell": 1}, "on_each_pair's_order": {"agree": 7, "disagree": 0, "too_close_to_tell": 3}, "mean_difference": 0.004, "mean_absolute_difference_as_percent_of_the_mean_size": 4.9, "mean_absolute_difference_in_changes_between_members_as_percent_of_their_mean_size": 4.9}}}]}